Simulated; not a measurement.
{"formula": "Y2SnTe4", "space_group": "C2/m", "property": "Seebeck coefficient against doping and temperature", "of": {"carriers": "holes"}, "method": {"name": "Boltzmann equation at a constant relaxation time, on HSE06's bands with spin–orbit coupling, as our own script fitted them to its levels and r²SCAN's", "program": "The DFT code and BoltzTraP2 26.3.1", "known_error": "In our tests on 16 doped crystals with gaps under 1 eV in r²SCAN, it missed 66 measured coefficients by 20 μV/K in the median, and nine in ten by under 70."}, "notes": ["BoltzTraP2 interpolated the bands from 585 k-points that symmetry leaves distinct, and misses further points near the edges by about 1 meV.", "Each mass is that of one parabolic band with as many holes and the same conductivity or Seebeck coefficient. Those are of the holes alone, and count the undoped crystal's own among them.", "The values without an axis are for grains of all orientations side by side. In so low a symmetry the axes are the conductivity's principal ones, which are found anew at each doping and temperature.", "While one sign of carrier conducts, the coefficient depends on how the relaxation time changes with energy, and not on its length. The second set of values has scattering in proportion to the density of states, which in doped crystals missed measurements by more, nearly always falling short, and sometimes had the wrong sign.", "Doping only moves the Fermi level in the static crystal's bands, which is crude at 10²¹ per cm³. Phonon drag and polarons are left out, and whether the crystal can be so doped or so heated isn't calculated.", "The remaining notes are on the crystal's structure and ground state.", "Without spin–orbit coupling, a narrow gap in r²SCAN+rVV10 of a compound of Sb, Te, Hg or Tl can be too wide as well as too narrow."], "caution": "Some of these results are doubtful; see the notes after them.", "structure": {"cell": {"a": 16.38, "b": 4.383, "c": 7.599, "beta": 115.83}, "sites": [["Y", "4i", 0.2619, 0, 0.2768], ["Sn", "2a", 0, 0, 0], ["Te", "4i", 0.1236, 0, 0.4558], ["Te", "4i", 0.3628, 0, 0.0177]], "relaxed_in": "r²SCAN+rVV10", "starting_structure": "a calculated one from the Alexandria database"}, "values": {"net_doping_per_cm3": [1e+18, 1e+19, 1e+20, 1e+21], "seebeck_coefficient_microvolt_per_K": {"300 K": [422, 230, 87, 24], "600 K": [523, 330, 157, 51], "900 K": [198, 384, 209, 75]}, "seebeck_coefficient_with_scattering_by_density_of_states_microvolt_per_K": {"300 K": [368, 179, 46, -4], "600 K": [458, 264, 98, 0], "900 K": [304, 316, 139, 11]}, "seebeck_coefficient_by_axis_microvolt_per_K": {"best conducting": {"300 K": [410, 218, 103, 25], "600 K": [507, 313, 176, 54], "900 K": [249, 408, 227, 81]}, "second": {"300 K": [414, 222, 76, 27], "600 K": [552, 358, 147, 55], "900 K": [110, 374, 202, 78]}, "third": {"300 K": [452, 258, 80, 18], "600 K": [511, 319, 144, 39], "900 K": [237, 365, 192, 60]}}, "conductivity_over_relaxation_time_1e18_per_ohm_m_s": {"300 K": [0.051, 0.5, 4.6, 37], "600 K": [0.047, 0.47, 4.5, 36], "900 K": [0.083, 0.45, 4.3, 33]}, "conductivity_over_relaxation_time_by_axis_1e18_per_ohm_m_s": {"best conducting": {"300 K": [0.06, 0.58, 4.9, 50], "600 K": [0.05, 0.49, 5.0, 48], "900 K": [0.088, 0.5, 5.1, 46]}, "second": {"300 K": [0.053, 0.52, 4.6, 34], "600 K": [0.046, 0.47, 4.3, 33], "900 K": [0.086, 0.43, 4.0, 31]}, "third": {"300 K": [0.039, 0.41, 4.3, 27], "600 K": [0.046, 0.45, 4.1, 26], "900 K": [0.075, 0.41, 3.7, 24]}}, "undoped_seebeck_coefficient_microvolt_per_K": {"600 K": -228, "900 K": -164}, "undoped_seebeck_coefficient_with_scattering_by_density_of_states_microvolt_per_K": {"600 K": 79, "900 K": 53}, "undoped_seebeck_coefficient_by_axis_microvolt_per_K": {"best conducting": {"600 K": -338, "900 K": -259}, "second": {"600 K": -205, "900 K": -114}, "third": {"600 K": -102, "900 K": -97}}, "undoped_conductivity_over_relaxation_time_1e18_per_ohm_m_s": {"600 K": 0.0033, "900 K": 0.076}, "undoped_conductivity_over_relaxation_time_by_axis_1e18_per_ohm_m_s": {"best conducting": {"600 K": 0.0039, "900 K": 0.087}, "second": {"600 K": 0.0032, "900 K": 0.078}, "third": {"600 K": 0.0029, "900 K": 0.064}}, "undoped_carriers_of_each_sign_per_cm3": {"600 K": 2.7e+16, "900 K": 6.8e+17}, "fermi_level_below_the_valence_band_top_eV": {"300 K": [-0.06, 0.0, 0.12, 0.45], "600 K": [-0.18, -0.06, 0.1, 0.43], "900 K": [-0.31, -0.15, 0.06, 0.41]}, "conductivity_mass_in_electron_masses": {"300 K": [0.55, 0.56, 0.61, 0.76], "600 K": [0.6, 0.6, 0.63, 0.79], "900 K": [0.64, 0.64, 0.66, 0.84]}, "seebeck_mass_in_electron_masses": {"300 K": [0.57, 0.58, 0.66, 0.81], "600 K": [0.64, 0.65, 0.7, 0.86], "900 K": [0.7, 0.71, 0.75, 0.87]}, "highest_power_factor_over_relaxation_time_1e10_W_per_m_K2_s": {"300 K": 3.5, "600 K": 12, "900 K": 23}, "doping_at_that_power_factor_per_cm3": {"300 K": 2e+20, "600 K": 3e+20, "900 K": 4e+20}, "seebeck_coefficient_at_that_power_factor_microvolt_per_K": {"300 K": 58, "600 K": 101, "900 K": 125}, "with_a_coefficient_of_at_least_100_microvolt_per_K": {"highest_power_factor_over_relaxation_time_1e10_W_per_m_K2_s": {"300 K": 3.4}, "doping_at_that_power_factor_per_cm3": {"300 K": 7e+19}, "seebeck_coefficient_at_that_power_factor_microvolt_per_K": {"300 K": 102}}, "gap_of_these_bands_eV": 0.77}, "ground_state": {"method": "r²SCAN+rVV10", "program": "dft", "energy_above_hull_meV_per_atom": 55, "magnetic_order": "none"}, "notes_on_the_results": {"notes": ["The bands are r²SCAN's, corrected by a fit to HSE06's own levels at 43 k-points. Near the edges the fit misses a point that is left out of it by about 3 meV, on average.", "The bands have a gap of 0.77 eV, against a gap of 0.55 eV in r²SCAN with spin–orbit coupling. HSE06 was made self-consistent on a thin k-mesh, which can widen a narrow gap by about 0.05 eV.", "Within 0.3 eV of their top, the valence bands have maxima at the zone-boundary point k = (1, 0, 0) (one valley). Here k is in the reciprocal axes of the conventional cell. Valleys with a barrier of under 15 meV between them count as one.", "The undoped crystal's own electrons and holes change the coefficient by 10 μV/K or more up to 10¹⁸ per cm³ at 900 K, and the second set's often at heavier doping and lower temperature too. Those values hang on the gap, and on giving electrons and holes the same relaxation time.", "The undoped values hang on the gap, and the coefficient above all on the assumption that electrons and holes have the same relaxation time. At 600 and 900 K the two sets disagree even in its sign, so the bands alone don't settle it. At 600 K they hold only for a perfect crystal, since a real one's defects can outnumber so few carriers. At 300 K the gap is too wide for the sums to give them.", "The highest power factor is sought among the dopings of 10¹⁷ to 10²¹ per cm³ that give the coefficient the carriers' own sign, and leave the Fermi level within 0.5 eV of the gap. At 300 K its coefficient is under 100 μV/K in size, so the carriers' own conduction of heat would leave a poor thermoelectric."]}, "run_times": {"this_property": ["r²SCAN single point, 2 runs (7 atoms): 14 s (48 k-points) and 14 s (160 k-points) on 4 vCPUs (AMD EPYC).", "r²SCAN single point with band energies (7 atoms, 96 k-points, bands at 157 k-points): 9 s on 16 vCPUs (AMD EPYC).", "r²SCAN single point with band energies, 3 runs (7 atoms, 96 k-points): from 12 s (bands at 11 k-points) to 20 s (bands at 48 k-points) on 4 vCPUs (AMD EPYC), summing to 47 s.", "r²SCAN+SOC single point with band energies, 9 runs (7 atoms, 80 k-points): from 11 s (bands at 7 k-points) to 56 s (bands at 132 k-points) on 16 vCPUs, summing to 4.3 min.", "Gaussian-process model of a hybrid's correction to the bands, 3 runs: 1 to 2 s each on 4 vCPUs (AMD EPYC), summing to 5 s.", "HSE06+SOC single point with band energies, 2 runs (7 atoms, 16 k-points, light settings): 72 s (bands at 16 k-points) and 1.8 min (bands at 20 k-points) on 16 vCPUs (Intel Xeon).", "BoltzTraP2, band interpolation and Boltzmann transport (7 atoms, 6 bands, 585 irreducible k-points): 15 s on 4 vCPUs (AMD EPYC).", "BoltzTraP2, band interpolation and search for valleys (7 atoms, 6 bands, 585 irreducible k-points): 12 s on 4 vCPUs (AMD EPYC).", "Together these used 2.1 vCPU-hours."]}}